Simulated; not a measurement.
{"fragment": "C2", "formula": "C2", "face": "W(110)", "about": "Part of a network of reactions for the thermal atomic layer deposition of W on itself. The slab was cut from the crystal at rev-vdW-DF2's lattice (a = 3.172 Å), and is 6.7 Å thick, with its lowest 50% of atoms held. In rev-vdW-DF2's tests of this slab with Cl, CO and an adatom, a finer k-mesh than the energies' moved an energy of adsorption by up to 0.04 eV (2.1%), a wider cell (where the site was the same) by 0.010 eV (0.5%), and more held layers by 0.02 eV (0.8%), where the percentages are of those energies' mean size.", "method": "Plane-wave PAW DFT. rev-vdW-DF2 made the structures and vibrations, from starts that learned potentials proposed, and r²SCAN+rVV10, optB88-vdW and RPBE are single points on those structures. optB88-vdW is close kin to rev-vdW-DF2, so their agreement shows little, and RPBE has no dispersion, so it binds large fragments too weakly. A star marks what is adsorbed. Each fragment is alone in its cell on a clean face, where a film that grows is crowded and rough. Energies are electronic, with no zero-point energy unless they say so. The slab is W64, with its lowest 32 atoms held, in a cell of 1.14 nm² by 20 Å, with a dipole correction. Its k-mesh is 3×3 for structures and 3×3 for energies, which are extrapolated from a Gaussian smearing of 0.2 eV. Each energy had a search for lower electronic states. rev-vdW-DF2's also tested for a magnet, and the other methods have spin only where it found one. Free molecules and solids were relaxed in rev-vdW-DF2 too, in cells and meshes of their own, and each method has one cutoff for them and the slab. Atoms count as bonded within 1.22 times the sum of their covalent radii plus 0.1 Å, and hollows of different stacking aren't told apart. Wavenumbers are with the slab held still, so by the reduced mass the stretch of a bond to one of its atoms is too low, by up to about half where that atom is much the lighter.", "search": "The learned potential PET-MAD relaxed 40 starts, which were made by docking it at random sites. It then tried 16 changes to the lowest. Another learned potential relaxed 48 more starts. DFT relaxed 2 of the proposed structures.", "known_errors": ["Against 9 binding energies of H, O and small molecules on Ru, Rh and Ir, derived from measurements, the mean absolute error was 0.33 eV (29% of the mean size) in rev-vdW-DF2, 0.49 (43%) in r²SCAN+rVV10, 0.33 (29%) in optB88-vdW and 0.29 (25%) in RPBE. In rev-vdW-DF2, all of them were too strong. RPBE's error is mostly that of NH₃ and two alkanes, which it binds too weakly or not at all. In rev-vdW-DF2, 7 differences between them of over 0.2 eV (0.61 on average) were 25% off, and 100% had the right sign. So rev-vdW-DF2 missed our pass mark (0.2 eV and 25%, with differences under 50% off and 85% right in sign). Trends between faces are barely tested. No measured case had a halogen, a precursor or a large ligand, or was on Mo or a compound.", "No measured case had B, Si, P, a bare cluster or a C–C scission, and the error in an energy of formation grows with each atom.", "A random 75 early fragments were searched again, about three times as hard and from another seed. In rev-vdW-DF2 that found a state over 0.1 eV lower (3% of a mean formation energy) in 6 of them, by at most 0.8 eV. The larger ones among them had had about 50 to 65 starts on PET-MAD, where later ones have 112."], "formation_energy_eV": {"reaction": "2 CH4(g) → C2* + 4 H2(g)", "rev-vdW-DF2": 1.28, "r²SCAN+rVV10": 1.3, "optB88-vdW": 1.36, "RPBE": 1.85, "range": "0.57 eV, 39% of their mean size (0.08 eV without RPBE)", "signs": "agree"}, "formation_energy_per_atom_eV": {"rev-vdW-DF2": 0.64, "r²SCAN+rVV10": 0.65, "optB88-vdW": 0.68, "RPBE": 0.93}, "in_rev-vdW-DF2": {"bonded": "C to 3 W (×2)", "bonds_to_the_slab_Å": {"C1–W(s)": [2.06, 2.23, 2.23], "C2–W(s)": [2.06, 2.23, 2.23]}, "own_bonds_Å": {"C1–C2": 1.36}, "bader_charge_e": -1.57, "bader_charges_e": {"C1": -0.78, "C2": -0.78}, "work_function_eV": {"clean": 5.02, "with_it": 5.11}, "d_band_centre_of_the_bonded_atoms_when_clean_eV": 0.0, "largest_move_of_a_slab_atom_Å": 0.11, "wavenumbers_cm-1": "414 449 474 488 579 1338", "poses_and_their_eV_above_it_on_the_structures_mesh": [["C to 3 W (×2)", 0.0], ["C to 3 W (×2)", 0.85]], "structure_Å": "C1 0.00 0.00 1.36; C2 1.11 -0.78 1.36; W(s) 1.50 0.95 0.02; W(s) -0.39 -1.73 0.02; W(s) -1.32 0.94 0.09; W(s) 2.43 -1.72 0.09"}, "run_times": ["a search for a fragment's poses with the learned potential PET-MAD (66 atoms): 62 s on 16 vCPUs (AMD EPYC).", "relaxations with a learned potential, and not DFT (66 atoms): 3 s on one shared H100.", "rev-vdW-DF2 relaxation of a slab, 3 runs (64 to 66 atoms): 66 to 84 s each on 16 vCPUs (AMD EPYC, Intel Xeon).", "rev-vdW-DF2 single point on a slab, with a search for lower electronic states, 3 runs (64 to 66 atoms): 62 to 666 s each on 16 vCPUs (Intel Xeon).", "r²SCAN+rVV10 single point on a slab, with a search for lower electronic states, 2 runs (64 to 66 atoms): 121 to 130 s each on 16 vCPUs (AMD EPYC).", "optB88-vdW single point on a slab, with a search for lower electronic states, 2 runs (64 to 66 atoms): 53 to 62 s each on 16 vCPUs (AMD EPYC, Intel Xeon).", "RPBE single point on a slab, with a search for lower electronic states, 2 runs (64 to 66 atoms): 32 to 53 s each on 16 vCPUs (Intel Xeon).", "rev-vdW-DF2 force constants of an adsorbate by finite differences in the DFT code (66 atoms): 237 s on 16 vCPUs (AMD EPYC)."]}